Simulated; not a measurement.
{"formula": "ZnHfN2", "space_group": "I-42d", "property": "refractive index and optical absorption", "method": {"name": "r²SCAN by independent particles, moved to HSE06's gap, without excitons, local fields, phonons or spin–orbit coupling", "program": "dft", "known_error": "In our tests on 54 crystals with direct gaps over 1.2 eV, it missed the refractive index measured below the gap by 3% on average, while Abbe numbers were about a quarter too high, and absorption near the edge was often only half the measured."}, "notes": ["The onsets share the error of HSE06's gap. In our tests on 150 semiconductors to which it gave 1 to 4 eV, HSE06 missed the measured gap by 0.3 eV on average, and was up to about 1 eV too narrow in ionic ones.", "The remaining notes are on the crystal's structure and ground state.", "The gap in r²SCAN is typically 20 to 30% too narrow, by our tests."], "caution": "Some of these results are doubtful; see the notes after them.", "structure": {"cell": {"a": 4.701, "c": 9.727}, "sites": [["Zn", "4a", 0, 0, 0], ["Hf", "4b", 0, 0, 0.5], ["N", "8d", 0.2535, 0.25, 0.125]], "relaxed_in": "r²SCAN", "starting_structure": "a calculated one from the Alexandria database"}, "values": {"refractive_index_at_long_wavelengths": 2.44, "electronic_permittivity": 5.96, "refractive_index_at_589_nm": 2.54, "refractive_index_at_589_nm_by_polarisation": {"across c": 2.52, "along c": 2.57}, "birefringence_at_long_wavelengths": 0.046, "birefringence_at_589_nm": 0.05, "abbe_number": 21, "onset_of_direct_absorption_at_1_per_μm_eV": 4.13, "onset_above_band_gap_eV": 0.88, "onset_of_direct_absorption_at_10_per_μm_eV": 4.53, "direct_absorption_at_589_nm_per_μm": 0, "efficiency_of_an_ideal_solar_cell_0.5_μm_thick_by_direct_absorption_percent": 0.0}, "ground_state": {"method": "r²SCAN", "program": "dft", "energy_above_hull_meV_per_atom": 86, "magnetic_order": "none"}, "notes_on_the_results": {"notes": ["Every transition is moved up by 0.72 eV, which makes the least direct gap 3.81 eV, as in HSE06. The band gap in HSE06 is 3.24 eV, and without phonons nothing is absorbed between the two.", "The transition across r²SCAN's least direct gap, at Γ, is forbidden or nearly so: its Kane energy 2|p|²/m is under 0.01 eV. The first transition at that point whose mean Kane energy is 1 eV or more lies 0.84 eV higher.", "Direct absorption that is under 1 per μm, but can still matter in a thick piece, begins at the least direct gap of 3.81 eV.", "Some polarisation reaches 1 per μm at 4.12 eV, and at 4.21 eV all of them do, a spread of 0.10 eV. By axis, it is first reached at 4.12 eV across c and 4.21 eV along c.", "Up to 11 eV, the mean ε₂, smoothed, has peaks of 11 at 5.7 eV and 4.5 at 10.6 eV.", "Spin–orbit coupling, which is left out, narrows the least direct gap by 0.14 eV, and may move the onsets by as much.", "The remaining notes are on the crystal's structure and ground state.", "The crystal lies 86 meV per atom above another structure of this formula, one from the Materials Project in space group P3m1."]}, "run_times": {"this_property": ["HSE06 single point with band energies (8 atoms, 75 k-points, bands at 8 k-points): 19 s on 16 vCPUs (AMD EPYC).", "r²SCAN single point with independent-particle optics, 2 runs (8 atoms, 147 k-points): 11 s (1 k-point for the optics, 24 empty bands) and 72 s (35 empty bands) on 4 vCPUs (AMD EPYC).", "Together these used 11 vCPU-minutes."]}}